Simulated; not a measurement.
{"formula": "Sr3Pd6As4P2", "space_group": "Immm", "property": "orbital make-up of the electronic states", "method": {"name": "r²SCAN, with Löwdin's projections of the states", "program": "our DFT code", "known_error": "In our tests on 61 crystals, our DFT code and VASP agreed within 0.05 eV on a centre and 1 point on a share nine times in ten, but another choice of orbitals often changes a share by 10 to 60% of itself, and typically moves a centre by 0.1 eV, or by 0.3 for an early metal's d and 0.7 for a metal's p."}, "notes": ["Our DFT code projects the states on free atoms' orbitals, made orthogonal by Löwdin's method, and our own script averages over energy, so counts and shares are approximate.", "A shell's centre is the mean energy of the middle 80% of its filled states, over all its element's atoms, and its marks are the means around their 10% and 90% points. Its count includes its share of the bonds, so a formally empty shell has one too.", "Energies are from the Fermi level, and states are counted down to −12 eV, or −17 for As 4s, As 4p and P 3p. A shell may have gaps between its marks, so its centre is a mean and needn't be a level. Weight in a distant band can pull a mark far out, and the centre too.", "Densities of states are of both spins, and are converged to about 5%, except beside narrow peaks and in dips. Those at the Fermi level are averaged over about 0.1 eV, so beside a steep edge they take in its tail.", "The rest of the states lies in shells that aren't named, such as most elements' outer s, or in no orbital, as between the atoms. Most metals' empty p shells aren't projected on, so their neighbours' counts and shares take in part of that weight.", "The empty d shell of Sr is projected on for the shares, and not for the counts.", "The d shell of Sr is wide enough to take in part of the neighbours' states, so its weight at the Fermi level can be too high."], "structure": {"cell": {"a": 4.336, "b": 10.082, "c": 13.177}, "sites": [["Sr", "2a", 0, 0, 0], ["Sr", "4i", 0, 0, 0.3273], ["Pd", "4h", 0, 0.2282, 0.5], ["Pd", "8l", 0, 0.2571, 0.1485], ["As", "8l", 0, 0.3731, 0.3296], ["P", "4g", 0, 0.3902, 0]], "relaxed_in": "r²SCAN", "starting_structure": "a calculated one, made by putting other elements into a structure from the Materials Project or the Crystallography Open Database and relaxing it with the learned potential PET-OMat"}, "values": {"filled_shells": {"Pd 4d": {"electrons_per_atom": 9.3, "centre_eV": -3.28, "lower_mark_eV": -5.1, "upper_mark_eV": -1.3}, "As 4s": {"electrons_per_atom": 1.7, "centre_eV": -11.38, "lower_mark_eV": -12.7, "upper_mark_eV": -5.5}, "As 4p": {"electrons_per_atom": 3.9, "centre_eV": -3.59, "lower_mark_eV": -5.8, "upper_mark_eV": -0.6}, "P 3p": {"electrons_per_atom": 3.7, "centre_eV": -4.56, "lower_mark_eV": -7.2, "upper_mark_eV": -0.9}}, "states_at_the_fermi_level_per_eV_per_atom": 0.37, "mean_states_per_eV_per_atom_in_ranges_from_the_fermi_level": {"−1.5 to 0 eV": 0.59, "−0.3 to 0 eV": 0.44, "0 to 0.3 eV": 0.33, "0 to 1.5 eV": 0.28}, "shares_at_the_fermi_level_percent": {"Pd 4d": 36, "As 4p": 29, "Sr 4d": 13, "P 3p": 12, "As 4s": 3, "the rest": 8}, "states_at_the_fermi_level_per_eV_per_atom_of_its_element": {"Sr 4d": 0.24, "Pd 4d": 0.33, "As 4s": 0.037, "As 4p": 0.4, "P 3p": 0.32}}, "ground_state": {"method": "r²SCAN", "program": "our DFT code", "energy_above_hull_meV_per_atom": 0, "magnetic_order": "none"}, "notes_on_the_results": {"notes": ["Within 1.5 eV of the Fermi level the density of states, per eV and atom and averaged over about 0.1 eV, is highest (0.83) at −1.20 eV. Within 1.5 eV of the Fermi level it is lowest (0.23) at +1.10 eV."]}, "run_times": {"this_property": ["Our DFT code, r²SCAN single point with density of states, 2 runs (15 atoms, 9×9×9 k-mesh, 17×17×17 k-mesh for the density of states): 2.3 to 2.5 min each on 16 vCPUs (AMD EPYC).", "Of these, the runs added for the analysis of the shells (methods run: r²SCAN) used 37 vCPU-minutes.", "Of these, the runs added for the analysis of the Fermi level (methods run: r²SCAN) used 40 vCPU-minutes.", "A calculation may also rest on runs that weren't added for it."]}}